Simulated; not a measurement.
{"formula": "Rb3Lu(PO4)2", "space_group": "P-3m1", "property": "band gap", "method": {"name": "HSE06, without phonons or spin–orbit coupling, but for the values that name the coupling", "program": "dft"}, "notes": ["HSE06's band edges were sought on its k-mesh, at points where the ground state's bands lie at or near their edges, and where its own levels pointed to a narrower gap. So a place that symmetry doesn't fix is usually taken from those bands, and is only rough.", "Coordinates of k are in the reciprocal axes of the conventional cell."], "values": {"band_gap_eV": 6.55, "gap_type": "indirect", "valence_top_at": "A", "conduction_bottom_at": "Γ", "least_direct_gap_eV": 6.74, "least_direct_gap_at": "near k = (0, 0, 0.05)", "band_gap_with_spin_orbit_eV": 6.52}, "structure": {"cell": {"a": 5.644, "c": 8.08}, "sites": [["Rb", "1a", 0, 0, 0], ["Rb", "2d", "1/3", "2/3", 0.2467], ["Lu", "1b", 0, 0, 0.5], ["P", "2d", "1/3", "2/3", 0.7221], ["O", "2d", "1/3", "2/3", 0.9097], ["O", "6i", 0.1841, 0.8159, 0.6563]], "relaxed_in": "r²SCAN", "starting_structure": "a calculated one from the Materials Project"}, "ground_state": {"method": "r²SCAN", "program": "dft", "energy_above_hull_meV_per_atom": 0, "band_gap_eV": 5.55, "magnetic_order": "none"}, "notes_on_the_results": {"notes": ["The gap with spin–orbit coupling is HSE06's, less the 0.03 eV that the coupling takes from the gap in r²SCAN on this structure."], "on_the_method": {"known_error": "In our tests on 19 crystals other than halides to which it gave over 6 eV, HSE06 missed the measured gap, mostly an edge of absorption, by 0.65 eV on average, and was usually too narrow."}}, "run_times": {"this_property": ["HSE06 single point with band energies (14 atoms, 36 k-points, bands at 4 k-points): 18 s on 16 vCPUs (AMD EPYC).", "r²SCAN+SOC single point with band energies (14 atoms, 48 k-points, with a search for the band edges over many further k-points): 8 s on 16 vCPUs (AMD EPYC).", "Together these used 6.9 vCPU-minutes.", "Of these, the runs added for a study of the band edges with spin–orbit coupling (methods run: r²SCAN+SOC) used 2.1 vCPU-minutes.", "A calculation may also rest on runs that weren't added for it."]}}